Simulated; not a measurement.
{"formula": "CdSnAs2", "space_group": "I-42d", "property": "point defect", "of": {"defect": "interstitial As"}, "method": {"name": "HSE06 supercell at one k-point, with the atoms relaxed from where r²SCAN+rVV10 left them after a search in PBEsol, and corrected for its size, with r²SCAN+rVV10's changes of energy in a larger supercell of 96 atoms", "program": "VASP 6.6.1, with our DFT code for the band gap and the permittivities, and pydefect 0.10.1 for the correction", "known_error": "This sort of defect wasn't checked systematically, but donors' levels deeper than 0.1 eV were 0.3 eV from measured ones on average, and anion vacancies' 0.5 eV; those tests had no larger supercell, no relaxation in the hybrid and no host whose gap r²SCAN closes."}, "notes": ["A shallow level's depth isn't the hybrid's own, since the model takes its mass and permittivity from the study in r²SCAN.", "The values leave out spin–orbit coupling."], "caution": "Some of these results are doubtful; see the notes after them.", "structure": {"cell": {"a": 6.116, "c": 11.964}, "sites": [["Cd", "4a", 0, 0, 0], ["Sn", "4b", 0, 0, 0.5], ["As", "8d", 0.2541, 0.25, 0.125]], "relaxed_in": "r²SCAN+rVV10", "starting_structure": "a calculated one from the Materials Project"}, "values": {"host_band_gap_eV": 0.28, "stable_charges": [1, 0], "transition_levels": [{"charges": "+1/0", "above_valence_band_eV": 0.28, "below_conduction_band_eV": 0.0, "kind": "shallow donor"}]}, "ground_state": {"method": "r²SCAN+rVV10", "program": "our DFT code", "energy_above_hull_meV_per_atom": 0, "magnetic_order": "none"}, "notes_on_the_results": {"notes": ["Charges from +3 to −3 were calculated, in a supercell of 48 atoms whose images lie 11.4 Å apart. There, at one mean-value k-point, away from Γ, VASP relaxed 33 defect structures with PBEsol, and then, with r²SCAN+rVV10, the best at each charge that the defect held. A relaxation stops, often at its first step in the second functional, once it is predicted to gain under 4 meV more in the first or 8 meV in the second, and that gain is counted. One that runs out of steps may have up to 50 meV left. The size correction (after Kumagai and Oba) uses a static permittivity of 15.5 to 17.0 by axis, from our DFT code's perturbation theory with r²SCAN. That functional gives this crystal next to no gap, so the permittivity is a rough one, from a coarse k-mesh that avoids the points of high symmetry.", "VASP then relaxed the perfect cell and seven of the defect's structures in HSE06, on the same lattice but without dispersion forces. The perfect cell's atoms moved by up to 0.01 Å, which gained 0.01 eV, and the defect's structures were given the same moves beforehand. The valence-band top is the perfect cell's highest level, moved by r²SCAN's step from its k-point to the true top. The gap of 0.28 eV is HSE06's by our DFT code on r²SCAN's structure, plus the 0.01 eV by which relaxing widened it at the cell's k-point.", "With r²SCAN+rVV10, VASP also relaxed the states that are stable or nearly so in a larger supercell, of 96 atoms whose images lie 14.3 Å apart, and corrected them likewise. That changed their energies by −0.15 eV at +2, +0.05 eV at +1 and +0.09 eV at 0. HSE06 wasn't run in that cell, and its energies at those charges are given the same changes.", "As the Fermi level rises through the gap, the defect's charge goes from +1 to 0. (+1/0) is shallow: no deeper state of its electron was found, and a hydrogen-like model with a calculated band mass of 0.051 free-electron masses binds it by under 0.01 eV. No negative state was found to be stable in the gap (though the crossing (+1/−1) lies only 0.50 eV inside the conduction band).", "Counting from the valence-band top, the study from r²SCAN+rVV10's energies, in HSE06's gap of 0.27 eV on r²SCAN's structure, has (+1/0) shallow, under 0.01 eV from the conduction-band bottom by a hydrogen-like model.", "At a charge of +1, it has 2 As at 2.42 to 2.47 Å and 1 Cd at 2.55 Å, and one Cd atom has moved 1.1 Å away from it.", "At a charge of +3 it can rearrange, but the best such structure that was found misses being stable by 0.42 eV where it comes nearest: it has 4 As at 2.52 to 3.01 Å and 2 Cd at 2.78 to 2.85 Å.", "The defect's own relaxation in HSE06 gained 0.02 eV at +3, 0.01 eV at +2, 0.01 eV at +1, 0.01 eV at 0, 0.04 eV at −1, 0.03 eV at −2 and 0.03 eV at −3.", "Only its likeliest places were calculated, so a lower one may have been missed. With so narrow a gap in r²SCAN the bands are far from parabolic, so the band mass is rough, and so is a shallow level's depth. Only the nearest neighbours are listed, so longer bonds may be left out.", "In r²SCAN+rVV10 the crystal's bands meet or nearly do, so its step to the valence-band top is rough.", "The remaining notes are on the crystal's structure and ground state.", "The ground state's bands, in r²SCAN+rVV10, touch or overlap only slightly, and that functional can close a real gap."]}, "run_times": {"this_property": ["Our DFT code, r²SCAN single point, 2 runs (8 atoms): 5 s (75 k-points) and 12 s (432 k-points) on 4 vCPUs (AMD EPYC).", "Our DFT code, r²SCAN single point with band energies, 2 runs (8 atoms, 200 k-points): 11 s (bands at 112 k-points) and 23 s (bands at 301 k-points) on 16 vCPUs (Intel Xeon).", "Our DFT code, r²SCAN single point with band energies, 3 runs (8 atoms): from 7 s (75 k-points, bands at 4 k-points) to 15 s (200 k-points, bands at 15 k-points) on 4 vCPUs (AMD EPYC), summing to 31 s.", "Our DFT code, HSE06 single point (8 atoms, 75 k-points): 20 s on 16 vCPUs (AMD EPYC).", "Our DFT code, HSE06 single point with band energies, 3 runs (8 atoms, 75 k-points, bands at 3 k-points): 41 to 86 s each on 16 vCPUs, summing to 3.5 min.", "Our DFT code, r²SCAN DFPT permittivity and Born charges with their ground state (8 atoms, 32 k-points): 4.8 min on 4 vCPUs (AMD EPYC).", "Our DFT code, r²SCAN DFPT Γ-point phonons with their ground state (8 atoms, 32 k-points): 13 min on 4 vCPUs (AMD EPYC).", "pydefect, finite-size charge corrections, 45 runs: 2 to 3 s each on 4 vCPUs, summing to 93 s.", "Its runs, timed or not, include those on the perfect crystal, and the semilocal search for the defect's structures."]}}